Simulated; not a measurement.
{"formula": "Na3CaIn3Cl8", "space_group": "R-3m", "property": "band gap", "method": {"name": "HSE06, without phonons or spin–orbit coupling, but for the values that name the coupling", "program": "dft", "known_error": "In our tests on 31 oxides and halides of Zn, Cd, Ga, In, Ge, Sn or Sb, HSE06's gap was nearly always narrower than the measured one, by 0.55 eV on average."}, "notes": ["Coordinates of k are in the reciprocal axes of the conventional cell."], "structure": {"cell": {"a": 8.026, "c": 22.272}, "sites": [["Na", "9d", 0.5, 0, 0.5], ["Ca", "3b", 0, 0, 0.5], ["In", "9e", 0.5, 0, 0], ["Cl", "6c", 0, 0, 0.2359], ["Cl", "18h", 0.1623, 0.8377, 0.5688]], "relaxed_in": "r²SCAN+rVV10", "starting_structure": "a calculated one from the Alexandria database"}, "values": {"band_gap_eV": 3.1, "gap_type": "indirect", "valence_top_at": "zone-boundary point k = (0, 0, 1.5)", "conduction_bottom_at": "Γ", "least_direct_gap_eV": 3.55, "least_direct_gap_at": "zone-boundary point k = (0, 0, 1.5)", "band_gap_with_spin_orbit_eV": 3.08}, "ground_state": {"method": "r²SCAN+rVV10", "program": "dft", "energy_above_hull_meV_per_atom": 51, "band_gap_eV": 2.57, "magnetic_order": "none"}, "notes_on_the_results": {"notes": ["The gap with spin–orbit coupling is HSE06's, less the 0.02 eV that the coupling takes from the gap in r²SCAN on this structure."]}, "run_times": {"this_property": ["HSE06 single point with band energies (15 atoms, 25 k-points, bands at 3 k-points): 17 s on 16 vCPUs (AMD EPYC).", "r²SCAN single point, 2 runs (15 atoms): 12 s (25 k-points) and 20 s (100 k-points) on 4 vCPUs (Intel Xeon).", "r²SCAN single point with band energies (15 atoms, 25 k-points, bands at 35 k-points): 11 s on 16 vCPUs (Intel Xeon).", "r²SCAN single point with band energies (15 atoms, 25 k-points, bands at 13 k-points): 13 s on 4 vCPUs (Intel Xeon).", "r²SCAN+SOC single point with band energies (15 atoms, 25 k-points, with a search for the band edges over many further k-points): 17 s on 16 vCPUs (Intel Xeon).", "Together these used 15 vCPU-minutes.", "Of these, the runs added for a study of the band edges with spin–orbit coupling (methods run: r²SCAN, r²SCAN+SOC) used 10 vCPU-minutes.", "A calculation may also rest on runs that weren't added for it."]}}